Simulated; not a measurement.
{"series": "Loss of a proton from La(III) with 1 × 1-hydroxyethane-1,1-diphosphonate, at a net charge of q", "what_changes": "the net charge q, by protons", "about": "These values are gathered from the members' own records, and the series may have further members that aren't given here. A pair of members is compared in the methods that have both. The methods disagree on it if two put it in opposite orders, each by more than any stated margin, and it's otherwise too close to tell if one is within that margin. Signs are counted likewise. A percentage is null where the mean size is within the margin. Agreement between methods doesn't show that they're right.", "quantities": [{"quantity": "pKa, with 12 outer waters", "methods_and_checks": ["Single points in def2-TZVPD and SMD water, with any CCSD(T) in a local approximation (DLPNO) and near its basis limit, on B3LYP-D4's structures and vibrations of the lowest forms that a learned potential proposed, at 25 °C. Any CCSD(T) has ωB97M-V's outer waters. All methods share their arrangements, which scatter by about 6 kJ/mol a solute, so small differences between members may be chance. Against 183 pKa values of complexes and oxoacids that were measured, or follow from measured constants, ωB97M-V's values with 12 outer waters were 1.6 powers of ten off on average (26% of their mean size), with a mean error of −0.3. The other methods' average misses were: PBE0-D3(BJ) 2.2, r²SCAN-D4 2.6, CCSD(T) 2.1 (on 81). Between like-charged cases that differ only in the ion or the ligand, the 1548 changes were off by 55% of their measured mean size, and 90% of the 1221 of a power of ten or more had the right sign. Within one oxidation state, the 563 changes were off by 80% of their measured mean size, and 85% of the 362 of a power of ten or more had the right sign. The check of ωB97M-V, whose marks were 2 powers of ten, 50% and 85%, was missed. "], "members": [{"member": "q = +2", "note": "[La(C₂H₇O₇P₂)(H₂O)₇]²⁺ ⇌ [La(C₂H₆O₇P₂)(H₂O)₆]⁺ + H₂O + H⁺.", "ωB97M-V": -3.5, "PBE0-D3(BJ)": -3.8, "r²SCAN-D4": -3.6}, {"member": "q = +1", "note": "[La(C₂H₆O₇P₂)(H₂O)₆]⁺ ⇌ [La(C₂H₅O₇P₂)(H₂O)₅] + H₂O + H⁺.", "ωB97M-V": 7.4, "PBE0-D3(BJ)": 5.4, "r²SCAN-D4": 5.4}, {"member": "q = 0", "note": "[La(C₂H₅O₇P₂)(H₂O)₅] ⇌ [La(C₂H₄O₇P₂)(H₂O)₅]⁻ + H⁺.", "ωB97M-V": 5.0, "PBE0-D3(BJ)": 4.4, "r²SCAN-D4": 3.5}], "agreement": {"margin": 0.5, "all methods": {"on_each_member's_sign": {"agree": 3, "disagree": 0}, "on_each_pair's_order": {"agree": 3, "disagree": 0}}, "PBE0-D3(BJ) against ωB97M-V": {"on_each_member's_sign": {"agree": 3, "disagree": 0}, "on_each_pair's_order": {"agree": 3, "disagree": 0}, "mean_difference": -0.967, "mean_absolute_difference_as_percent_of_the_mean_size": 18.2, "mean_absolute_difference_in_changes_between_members_as_percent_of_their_mean_size": 15.6}, "r²SCAN-D4 against ωB97M-V": {"on_each_member's_sign": {"agree": 3, "disagree": 0}, "on_each_pair's_order": {"agree": 3, "disagree": 0}, "mean_difference": -1.2, "mean_absolute_difference_as_percent_of_the_mean_size": 22.6, "mean_absolute_difference_in_changes_between_members_as_percent_of_their_mean_size": 17.4}}}, {"quantity": "pKa, with no outer waters", "methods_and_checks": ["Single points in def2-TZVPD and SMD water, with any CCSD(T) in a local approximation (DLPNO) and near its basis limit, on B3LYP-D4's structures and vibrations of the lowest forms that a learned potential proposed, at 25 °C. Each species' form was chosen by ωB97M-V, allowing for outer waters, and so needn't be its lowest without them, or in another method. Against 184 pKa values of complexes and oxoacids that were measured, or follow from measured constants, ωB97M-V's values with no outer waters were 3.7 powers of ten off on average (61% of their mean size), with a mean error of −1.6. The other methods' average misses were: PBE0-D3(BJ) 3.7, r²SCAN-D4 3.6, LC-ωPBE-D3(BJ) 3.8, CCSD(T) 4.3 (on 98). Between like-charged cases that differ only in the ion or the ligand, the 1583 changes were off by 91% of their measured mean size, and 87% of the 1256 of a power of ten or more had the right sign. Within one oxidation state, the 564 changes were off by 118% of their measured mean size, and 85% of the 363 of a power of ten or more had the right sign. The check of ωB97M-V, whose marks were 2 powers of ten, 50% and 85%, was missed. "], "members": [{"member": "q = +2", "note": "[La(C₂H₇O₇P₂)(H₂O)₇]²⁺ ⇌ [La(C₂H₆O₇P₂)(H₂O)₆]⁺ + H₂O + H⁺.", "ωB97M-V": -2.2, "PBE0-D3(BJ)": 0.2, "r²SCAN-D4": -0.3, "LC-ωPBE-D3(BJ)": -0.5}, {"member": "q = +1", "note": "[La(C₂H₆O₇P₂)(H₂O)₆]⁺ ⇌ [La(C₂H₅O₇P₂)(H₂O)₅] + H₂O + H⁺.", "ωB97M-V": 4.7, "PBE0-D3(BJ)": 7.2, "r²SCAN-D4": 6.1, "LC-ωPBE-D3(BJ)": 7.0}, {"member": "q = 0", "note": "[La(C₂H₅O₇P₂)(H₂O)₅] ⇌ [La(C₂H₄O₇P₂)(H₂O)₅]⁻ + H⁺.", "ωB97M-V": 9.7, "PBE0-D3(BJ)": 11.9, "r²SCAN-D4": 10.4, "LC-ωPBE-D3(BJ)": 12.3}], "agreement": {"margin": 0.5, "all methods": {"on_each_member's_sign": {"agree": 2, "disagree": 0, "too_close_to_tell": 1}, "on_each_pair's_order": {"agree": 3, "disagree": 0}}, "PBE0-D3(BJ) against ωB97M-V": {"on_each_member's_sign": {"agree": 2, "disagree": 0, "too_close_to_tell": 1}, "on_each_pair's_order": {"agree": 3, "disagree": 0}, "mean_difference": 2.37, "mean_absolute_difference_as_percent_of_the_mean_size": 42.8, "mean_absolute_difference_in_changes_between_members_as_percent_of_their_mean_size": 2.5}, "r²SCAN-D4 against ωB97M-V": {"on_each_member's_sign": {"agree": 2, "disagree": 0, "too_close_to_tell": 1}, "on_each_pair's_order": {"agree": 3, "disagree": 0}, "mean_difference": 1.33, "mean_absolute_difference_as_percent_of_the_mean_size": 24.1, "mean_absolute_difference_in_changes_between_members_as_percent_of_their_mean_size": 10.1}, "LC-ωPBE-D3(BJ) against ωB97M-V": {"on_each_member's_sign": {"agree": 2, "disagree": 0, "too_close_to_tell": 1}, "on_each_pair's_order": {"agree": 3, "disagree": 0}, "mean_difference": 2.2, "mean_absolute_difference_as_percent_of_the_mean_size": 39.8, "mean_absolute_difference_in_changes_between_members_as_percent_of_their_mean_size": 7.6}}}]}